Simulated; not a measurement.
{"formula": "TaNb2Ir", "space_group": "P4_2/mmc", "property": "surface energy and work function", "of": {"face": "(1 0 1)", "termination": "half a plane of Nb, with TaNb at 0.91 Å beneath it as cut"}, "method": {"name": "r²SCAN on a slab", "program": "dft", "known_error": "In our r²SCAN tests, work functions were 0.2 eV too low on average and up to 0.7 (37 faces of 16 crystals), and five elements' mean surface energies within 21% of measurement; compounds' are untested."}, "notes": ["The surface stress is rough: in our test on one face of a metal, it went from 0.8 to 1.9 N/m with the mesh and the thickness.", "The cut leaves half of one plane on each side, and a face that ends in a whole plane can have very different values.", "The cut breaks 21.4 Ta–Nb (3.14 Å), 16.0 Nb–Ir (2.87 to 2.89 Å), 13.4 Nb–Nb (2.56 to 3.17 Å), 5.3 Ta–Ir (2.87 Å) and 2.7 Ta–Ta (2.59 Å) bonds per nm², for the two new faces together.", "The slab is bare and stoichiometric. A learned potential (PET-OMat) chose its cut and starting positions, from which r²SCAN relaxed it. A reconstruction may have been missed, and no other thickness was tried.", "The values leave out spin–orbit coupling."], "structure": {"cell": {"a": 5.13, "c": 5.181}, "sites": [["Ta", "2e", 0, 0, 0.25], ["Nb", "4k", 0.2492, 0.5, 0.5], ["Ir", "2c", 0, 0.5, 0]], "relaxed_in": "r²SCAN", "starting_structure": "a calculated one from the Open Quantum Materials Database", "slab": {"atoms": 48, "thickness_A": 10.9, "surface_cell": {"a": 5.13, "b": 14.58, "gamma": 90.0}}}, "values": {"surface_energy_J_per_m2": 3.07, "work_function_eV": 4.01, "tensile_surface_stress_averaged_over_directions_N_per_m": 2.7, "outer_atoms_move_out_from_slab_middle_A": {"Nb": -0.26}}, "ground_state": {"method": "r²SCAN", "program": "dft", "energy_above_hull_meV_per_atom": 0, "magnetic_order": "none"}, "notes_on_the_results": {"notes": ["Another cut of this face gives 3.09 J/m², as the mean of its two sides."]}, "run_times": {"this_property": ["The learned potential PET-OMat, first guess at the structure, which DFT may not use (8 atoms): 10 s on 4 vCPUs (AMD EPYC).", "The learned potential PET-OMat, screening and relaxations of candidate slabs, 3 runs (at most 112 atoms): from 36 s (1 face) to 4.0 min (12 faces) on 16 vCPUs, summing to 5.2 min.", "r²SCAN relaxation in a fixed cell, 7 runs (cell with vacuum): from 64 s (24 atoms, 56 k-points, 6 steps) to 3.2 min (48 atoms, 24 k-points, 8 steps) on 16 vCPUs (Intel Xeon), summing to 12 min.", "r²SCAN single point, 11 runs: from 19 s (16 atoms, 832 k-points) to 4.2 min (48 atoms, 66 k-points, cell with vacuum) on 16 vCPUs, summing to 13 min.", "r²SCAN single point, 3 runs (8 atoms): from 51 s (1,573 k-points) to 2.2 min (1,584 k-points) on 4 vCPUs (Intel Xeon), summing to 4.5 min.", "Together these used 8.4 vCPU-hours.", "These runs were for 7 cuts of its faces together."]}}